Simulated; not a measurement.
{"formula": "SrGaO(BO3)", "space_group": "Pccn", "property": "orbital make-up of the electronic states", "method": {"name": "r²SCAN, with Löwdin's projections of the states", "program": "our DFT code", "known_error": "In our tests on 61 crystals, our DFT code and VASP agreed within 0.05 eV on a centre and 1 point on a share nine times in ten, but another choice of orbitals often changes a share by 10 to 60% of itself, and typically moves a centre by 0.1 eV, or by 0.3 for an early metal's d and 0.7 for a metal's p."}, "notes": ["Our DFT code projects the states on free atoms' orbitals, made orthogonal by Löwdin's method, and our own script averages over energy, so counts and shares are approximate.", "A shell's centre is the mean energy of the middle 80% of its filled states, over all its element's atoms, and its marks are the means around their 10% and 90% points. Its count includes its share of the bonds, so a formally empty shell has one too.", "What a shell has below the lowest energy that is counted, as in the 2s bands of N, O and F, is left out, so its count can be short.", "Energies are from the valence-band top, and states are counted down to −12 eV, or −17 for Ga 4s. A shell may have gaps between its marks, so its centre is a mean and needn't be a level. Weight in a distant band can pull a mark far out, and the centre too.", "The shares of the highest filled and the lowest empty state are means over any states that are degenerate with them. Those within 0.3 eV can differ, since a flatter band nearby can outweigh that state.", "The empty d shell of Sr is projected on for the shares, and not for the counts.", "The d shell of Sr is wide enough to take in part of the neighbours' states, so its weight in the filled states can be too high.", "The remaining notes are on the crystal's structure and ground state.", "The gap in r²SCAN is typically 20 to 30% too narrow, by our tests."], "caution": "Some of these results are doubtful; see the notes after them.", "values": {"filled_shells": {"Ga 4s": {"electrons_per_atom": 0.5, "centre_eV": -5.61, "lower_mark_eV": -6.7, "upper_mark_eV": -2.9}, "Ga 4p": {"electrons_per_atom": 0.8, "centre_eV": -3.34, "lower_mark_eV": -5.7, "upper_mark_eV": -1.3}, "B 2p": {"electrons_per_atom": 1.0, "centre_eV": -3.69, "lower_mark_eV": -5.4, "upper_mark_eV": -2.6}, "O 2p": {"electrons_per_atom": 5.0, "centre_eV": -2.06, "lower_mark_eV": -5.2, "upper_mark_eV": -0.4}}, "shares_within_0.3_eV_of_the_valence_band_top_percent": {"O 2p": 94, "Sr 4d": 3, "Ga 4p": 1, "the rest": 2}, "shares_within_0.3_eV_of_the_conduction_band_bottom_percent": {"Ga 4s": 19, "O 2p": 8, "Sr 4d": 3, "Ga 4p": 2, "B 2p": 1, "the rest": 67}, "shares_of_the_highest_filled_state_percent": {"O 2p": 96, "Ga 4p": 1, "Sr 4d": 1, "the rest": 2}, "shares_of_the_lowest_empty_state_percent": {"Ga 4s": 19, "O 2p": 6, "Sr 4d": 2, "B 2p": 1, "the rest": 72}}, "structure": {"cell": {"a": 8.943, "b": 15.324, "c": 5.809}, "sites": [["Sr", "8e", 0.1171, 0.1489, 0.1121], ["Ga", "8e", 0.2387, 0.5512, 0.1292], ["B", "8e", 0.019, 0.6437, 0.8671], ["O", "8e", 0.0708, 0.6177, 0.0818], ["O", "8e", 0.0969, 0.6236, 0.6676], ["O", "8e", 0.1113, 0.1893, 0.6484], ["O", "8e", 0.2259, 0.0196, 0.8812]], "relaxed_in": "r²SCAN", "starting_structure": "a measured one from the Crystallography Open Database"}, "ground_state": {"method": "r²SCAN", "program": "our DFT code", "energy_above_hull_meV_per_atom": 0, "magnetic_order": "none"}, "notes_on_the_results": {"notes": ["The rest of the states lies in shells that aren't named, such as most elements' outer s, or in no orbital, as between the atoms. At the conduction-band bottom it is so large that the named shells are a poor description. Most metals' empty p shells aren't projected on, so their neighbours' counts and shares take in part of that weight."]}, "run_times": {"this_property": ["Our DFT code, r²SCAN single point with density of states, 2 runs (56 atoms, 45 k-points, 280-point k-mesh for the density of states): 2.5 min each on 16 vCPUs (AMD EPYC).", "Of these, the runs added for the analysis of the shells (methods run: r²SCAN) used 40 vCPU-minutes.", "Of these, the runs added for the analysis of the band edges (methods run: r²SCAN) used 41 vCPU-minutes.", "A calculation may also rest on runs that weren't added for it."]}}